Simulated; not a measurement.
{"formula": "HfRh3", "space_group": "Pm-3m", "property": "sound speeds, the Debye temperature, and rough estimates of the thermal conductivity", "method": {"name": "Christoffel's equation for sound, starting from the crystal as relaxed in MS2", "program": "VASP 6.6.1", "run_in": "MS2", "by_quantity": ["Debye temperature, longitudinal speed of sound, transverse speed of sound: MS2, from the elastic constants"], "in_general": "The elastic constants, from strained cells in the ground state's own method, give the speeds and the Debye temperature. Cahill's model gives the conductivity of a glass, and Slack's formula a rough one for the crystal, with no scattering calculated and the anharmonicity guessed from Poisson's ratio. In our test on 51 measured crystals, with r²SCAN's elastic constants, Slack's was typically off by a factor of 2.6, either way. The ground state's own program gives the stresses. Our own scripts fit the elastic constants to them, and apply the published formulas."}, "values": {"longitudinal_sound_speed_of_a_polycrystal_in_km/s": 5.64, "shear_sound_speed_of_a_polycrystal_in_km/s": 3.18, "Debye_mean_of_the_sound_speeds_in_km/s": 3.52, "highest_sound_speed_in_any_direction_in_km/s": 5.95, "lowest_sound_speed_in_any_direction_in_km/s": 2.67, "acoustic_impedance_of_a_polycrystal_in_MRayl": 77.4, "Debye_temperature_from_the_elastic_constants_in_K": 427, "least_lattice_thermal_conductivity_at_300_K_by_Cahill's_model_in_W/(m_K)": 0.98, "lattice_thermal_conductivity_at_300_K_by_Slack's_formula_in_W/(m_K)": null}, "structure": {"cell": {"a": 3.893}, "sites": [["Hf", "1a", 0, 0, 0], ["Rh", "3c", 0, 0.5, 0.5]], "relaxed_in": "MS2", "starting_structure": "a measured one from the Crystallography Open Database"}, "notes_on_the_results": {"notes": ["Sound, from the elastic constants by VASP's MS2: in a polycrystal 5.64 km/s lengthwise and 3.18 in shear, from a bulk modulus of 252 GPa, a shear modulus of 139 GPa and a density of 13.71 g/cm³. Its acoustic impedance is 77.4 MRayl.", "The three waves' speeds in km/s are 5.28, 3.58 and 3.58 along a. Over all directions they range from 2.67 to 5.95.", "Debye temperature: 427 K, from a mean speed of 3.52 km/s, which is over the single crystal's directions and weights the slowest waves most.", "Cahill's model gives 0.98 W/(m K) at 300 K for the conductivity that its lattice would have as a glass, which is roughly the least that it could have.", "In MS2 it is a metal, whose electrons carry and scatter heat, so Slack's estimate is left out."]}, "run_times": {"this_calculation": ["The learned potential PET-OMat, finite-difference Hessian to precondition DFT's relaxation, 2 runs (4 atoms): 1 s each on 4 vCPUs (AMD EPYC).", "VASP, MS2 relaxation in a fixed cell for the elastic constants, 2 runs (4 atoms, 19×19×19 k-mesh, 1 step): 5.3 to 8.3 min each on 32 vCPUs (AMD EPYC).", "Together these used 7.3 vCPU-hours."]}}